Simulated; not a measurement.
{"formula": "LiSnO(AsO4)", "space_group": "C2/c", "property": "effective masses", "method": {"name": "r²SCAN without spin–orbit coupling or phonons, as the bare bands' conductivity masses, averaged over each edge's carriers at 300 K", "program": "The DFT code and BoltzTraP2 26.3.1", "known_error": "We have no test on bands as narrow as its holes', whose masses depend strongly on the functional, and whose real carriers often hop as small polarons, while in our tests the electrons' masses of 12 semiconductors were 8% off HSE06's."}, "notes": ["A carrier's mass is the harmonic mean over directions.", "The distance to the next band is the least at one k-point, among the states within 0.1 eV of the edge.", "Coordinates of k are in the reciprocal axes of the conventional cell.", "The remaining notes are on the crystal's structure and ground state.", "The gap in r²SCAN is typically 20 to 30% too narrow, by our tests."], "values": {"electron_mass_mₑ": 0.38, "electron_masses_by_direction_mₑ": {"at 12° from the normal to the ab plane": 0.33, "at 12° from a": 0.37, "along b": 0.44}, "electron_density_of_states_mass_mₑ": 0.37, "effective_density_of_conduction_states_at_300_K_per_cm3": 5.7e+18, "conduction_bottom_at": "Γ", "distance_to_the_next_conduction_band_eV": 2.46, "hole_mass_mₑ": 4.1, "hole_masses_by_direction_mₑ": {"at 12° from the normal to the bc plane": 2.4, "at 12° from c": 3.7, "along b": 26}, "hole_density_of_states_mass_mₑ": 7.8, "effective_density_of_valence_states_at_300_K_per_cm3": 5.5e+20, "valence_top_at": "zone-boundary point k = (0.5, 0.5, 0)", "distance_to_the_next_valence_band_eV": 0.24}, "structure": {"cell": {"a": 7.62, "b": 8.255, "c": 7.337, "beta": 118.51}, "sites": [["Li", "4e", 0, 0.3098, 0.25], ["Sn", "4a", 0, 0, 0], ["As", "4e", 0, 0.6367, 0.25], ["O", "4e", 0, 0.0834, 0.25], ["O", "8f", 0.0039, 0.2496, 0.5612], ["O", "8f", 0.1879, 0.5002, 0.8483]], "relaxed_in": "r²SCAN", "starting_structure": "a calculated one from the Alexandria database"}, "ground_state": {"method": "r²SCAN", "program": "dft", "energy_above_hull_meV_per_atom": 13, "magnetic_order": "none"}, "run_times": {"this_property": ["r²SCAN single point with band energies, 5 runs (16 atoms, 45 k-points): from 7 s (bands at 86 k-points) to 25 s (bands at 297 k-points) on 16 vCPUs, summing to 89 s.", "BoltzTraP2, band interpolation and Boltzmann transport (16 atoms, 3 bands, 596 irreducible k-points): 8 s on 4 vCPUs (AMD EPYC).", "Together these used 24 vCPU-minutes."]}}